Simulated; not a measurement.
{"formula": "AgCu2TaSe4", "space_group": "P-42m", "property": "point defect", "of": {"defect": "V on Ta's site"}, "method": {"name": "HSE06 supercell at one k-point, with the atoms held where r²SCAN+rVV10 left them after a search in PBEsol, and corrected for its size", "program": "VASP 6.6.1, with our DFT code for the band gap and the permittivities, and pydefect 0.10.1 for the correction", "known_error": "Twelve levels of V to Ni in five semiconductors, none an oxide or halide, lay 0.2 eV too near the valence band on average and up to 0.75."}, "notes": ["Charges from +2 to −2 were calculated, in a supercell of 48 atoms whose images lie 10.0 Å apart. There, at one mean-value k-point, away from Γ, VASP relaxed 22 defect structures with PBEsol, and then, with r²SCAN+rVV10, the best at each charge that the defect held. A relaxation stops, often at its first step in the second functional, once it is predicted to gain under 4 meV more in the first or 8 meV in the second, and that gain is counted. One that runs out of steps may have up to 50 meV left. The size correction (after Kumagai and Oba) uses a static permittivity of 6.1 to 6.7 by axis.", "Where V has a partly filled d or f shell, its levels are less sure, since its structures and spins come from semilocal functionals, and a hybrid too can misplace such a shell.", "An electron that might trap itself beside it wasn't sought. Only the nearest neighbours are listed, so longer bonds may be left out.", "The remaining notes are on the crystal's structure and ground state.", "r²SCAN+rVV10 puts Cu's and Ag's filled d levels too high, so such a compound's gap is typically 0.6 to 1.1 eV too narrow, and can close."], "values": {"host_band_gap_eV": 2.31, "stable_charges": [0, -1], "transition_levels": [{"charges": "0/-1", "above_valence_band_eV": 1.38, "below_conduction_band_eV": 0.93}]}, "structure": {"cell": {"a": 5.651, "c": 6.056}, "sites": [["Ag", "1a", 0, 0, 0], ["Cu", "2f", 0.5, 0, 0.5], ["Ta", "1c", 0, 0, 0.5], ["Se", "4n", 0.2555, 0.2555, 0.2748]], "relaxed_in": "r²SCAN+rVV10", "starting_structure": "a calculated one, made by putting other elements into a structure from the Materials Project or the Crystallography Open Database and relaxing it with the learned potential PET-OMat"}, "ground_state": {"method": "r²SCAN+rVV10", "program": "our DFT code", "energy_above_hull_meV_per_atom": 0, "magnetic_order": "none"}, "notes_on_the_results": {"notes": ["VASP then ran HSE06 on four of the defect's structures and on the perfect cell, with the atoms held. Those are the states that were stable in r²SCAN or might become so, with any other spin that lay lowest in PBEsol but that neither of the two could hold, and the hybrid hasn't tested any other charge. The valence-band top is the perfect cell's highest level, moved by r²SCAN's step from its k-point to the true top, and the gap of 2.3 eV is HSE06's by our DFT code. These values leave out spin–orbit coupling, which narrows the ground state's gap by 0.03 eV.", "As the Fermi level rises through the gap, the defect's charge goes from 0 to −1. (0/−1) lies 1.38 eV above the valence-band top and 0.93 eV below the conduction-band bottom. No positive state was found to be stable in the gap.", "Counting from the valence-band top, the study from r²SCAN+rVV10's energies, in the same gap, has (0/−1) at 1.72 eV.", "At a charge of 0, it has 4 Se at 2.37 Å and 4 Cu at 2.79 Å, where Ta had 4 Se at 2.46 Å and 4 Cu at 2.83 Å. At a charge of −1, with one unpaired electron and 84% of the atoms' spin on one V, it has 4 Se at 2.42 Å and 4 Cu at 2.80 Å, where Ta had 4 Se at 2.46 Å and 4 Cu at 2.83 Å.", "In HSE06 some of the charge is in a band at a charge of +1, so that state is left out."]}, "run_times": {"this_property": ["Our DFT code, r²SCAN single point, 2 runs (8 atoms): 6 s (48 k-points) and 15 s (192 k-points) on 4 vCPUs (AMD EPYC).", "Our DFT code, r²SCAN single point with band energies, 2 runs (8 atoms, 48 k-points): 6 s (bands at 13 k-points) and 16 s (bands at 41 k-points) on 4 vCPUs (AMD EPYC).", "Our DFT code, HSE06 single point with band energies (8 atoms, 54 k-points, bands at 8 k-points): 92 s on 16 vCPUs (Intel Xeon).", "Our DFT code, r²SCAN single point with band energies (8 atoms, 5×5×5 k-mesh, bands at 4 k-points): 7 s on 4 vCPUs (AMD EPYC).", "Our DFT code, r²SCAN DFPT Γ-point phonons, permittivity and Born charges with their ground state (8 atoms, 5×5×5 k-mesh, further k-points of its own for the field's response): 52 s on 16 vCPUs (Intel Xeon).", "pydefect, finite-size charge corrections, 26 runs: 2 s each on 4 vCPUs, summing to 52 s.", "Its runs, timed or not, include those on the perfect crystal, and the semilocal search for the defect's structures."]}}